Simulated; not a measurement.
{"formula": "AgRh5S8", "space_group": "F-43m", "property": "orbital make-up of the electronic states", "method": {"name": "r²SCAN, with Löwdin's projections of the states", "program": "our DFT code", "known_error": "In our tests on 61 crystals, our DFT code and VASP agreed within 0.05 eV on a centre and 1 point on a share nine times in ten, but another choice of orbitals often changes a share by 10 to 60% of itself, and typically moves a centre by 0.1 eV, or by 0.3 for an early metal's d and 0.7 for a metal's p."}, "notes": ["Our DFT code projects the states on free atoms' orbitals, made orthogonal by Löwdin's method, and our own script averages over energy, so counts and shares are approximate.", "A shell's centre is the mean energy of the middle 80% of its filled states, over all its element's atoms, and its marks are the means around their 10% and 90% points. Its count includes its share of the bonds, so a formally empty shell has one too.", "Energies are from the Fermi level, and states are counted down to −12 eV, or −17 for S 3p. A shell may have gaps between its marks, so its centre is a mean and needn't be a level. Weight in a distant band can pull a mark far out, and the centre too.", "Densities of states are of both spins, and are converged to about 5%, except beside narrow peaks and in dips. Those at the Fermi level are averaged over about 0.1 eV, so beside a steep edge they take in its tail.", "The rest of the states lies in shells that aren't named, such as most elements' outer s, or in no orbital, as between the atoms. Most metals' empty p shells aren't projected on, so their neighbours' counts and shares take in part of that weight.", "The remaining notes are on the crystal's structure and ground state.", "r²SCAN can give a metal moments that are too large, or that the real one lacks, and can choose the wrong order."], "caution": "The crystal's structure or ground state is in some doubt; see the notes after the results.", "values": {"filled_shells": {"Ag 4d": {"electrons_per_atom": 9.7, "centre_eV": -4.33, "lower_mark_eV": -5.9, "upper_mark_eV": -2.4}, "Rh 4d": {"electrons_per_atom": 7.8, "centre_eV": -2.92, "lower_mark_eV": -5.7, "upper_mark_eV": -1.0}, "S 3p": {"electrons_per_atom": 4.4, "centre_eV": -4.22, "lower_mark_eV": -6.3, "upper_mark_eV": -1.1}}, "states_at_the_fermi_level_per_eV_per_atom": 0.4, "mean_states_per_eV_per_atom_in_ranges_from_the_fermi_level": {"−1.5 to 0 eV": 0.64, "−0.3 to 0 eV": 0.33, "0 to 0.3 eV": 0.47, "0 to 1.5 eV": 0.25}, "shares_at_the_fermi_level_percent": {"S 3p": 53, "Rh 4d": 39, "Ag 4d": 3, "the rest": 5}, "states_at_the_fermi_level_per_eV_per_atom_of_its_element": {"Ag 4d": 0.16, "Rh 4d": 0.44, "S 3p": 0.37}}, "structure": {"cell": {"a": 9.978}, "sites": [["Ag", "4a", 0, 0, 0], ["Rh", "4c", 0.25, 0.25, 0.25], ["Rh", "16e", 0.626, 0.626, 0.626], ["S", "16e", 0.385, 0.385, 0.385], ["S", "16e", 0.8595, 0.8595, 0.8595]], "relaxed_in": "r²SCAN", "starting_structure": "a calculated one from the Alexandria database"}, "ground_state": {"method": "r²SCAN", "program": "our DFT code", "energy_above_hull_meV_per_atom": 67, "magnetic_order": "ferromagnetic"}, "notes_on_the_results": {"notes": ["Within 1.5 eV of the Fermi level the density of states, per eV and atom and averaged over about 0.1 eV, is highest (0.95) at −1.10 eV. Unaveraged, it is under 0.002, as in a gap or a very light band, from about +0.67 to +0.97 eV.", "The remaining notes are on the crystal's structure and ground state.", "The Rh ions lie on a symmetry axis and, by a rough count from the net moment, may have their d level partly filled. Uniform strains that split it led to no clearly lower state, but no run started from a Jahn–Teller distortion that alternates from ion to ion. So r²SCAN could have missed a gap that needs such a distortion, or an order of the orbitals or charges.", "The ground state leaves out spin–orbit coupling, which is strong on Rh, and can change or remove the moments, and with them the order and any gap."]}, "run_times": {"this_property": ["Our DFT code, r²SCAN single point with density of states (14 atoms, 6×6×6 k-mesh, 12×12×12 k-mesh for the density of states, spin-polarised): 38 s on 16 vCPUs (AMD EPYC)."]}}